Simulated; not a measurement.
{"formula": "PrPt4B", "space_group": "P6/mmm", "property": "surface energy and work function", "of": {"face": "(1 0 -1 1)", "terminations": ["Pr, with Pt at 0.67 Å beneath it as cut", "Pt, with Pt at 0.13 Å and 2 Pt at 0.54 Å beneath it as cut"]}, "method": {"name": "r²SCAN on a slab", "program": "our DFT code", "known_error": "In our r²SCAN tests, work functions were 0.2 eV too low on average and up to 0.7 (37 faces of 16 crystals), and five elements' mean surface energies within 21% of measurement; compounds' are untested."}, "notes": ["The surface stress is rough: in our test on one face of a metal, it went from 0.8 to 1.9 N/m with the mesh and the thickness.", "The cut breaks 24.3 Pr–Pt (3.14 to 3.58 Å), 20.3 Pt–Pt (2.74 to 3.16 Å), 6.1 Pr–B (3.16 Å), 4.1 Pt–B (2.20 Å) and 2.0 Pr–Pr (3.83 Å) bonds per nm², for the two new faces together.", "The slab's two sides differ, so its energy and stress are their means, and any pair of numbers is in the order of the terminations.", "The slab is bare and stoichiometric. A learned potential (PET-OMat) chose its cut and starting positions, from which r²SCAN relaxed it, with its middle held. A reconstruction may have been missed, and no other thickness was tried.", "The values leave out spin–orbit coupling.", "The remaining notes are on the crystal's structure and ground state.", "Pr is calculated as trivalent, with its 4f electrons held in the core, so their moment and levels are left out. Its PAW file is pslibrary's, regenerated with an added f projector that was set by agreement with VASP.", "The ground state's values with spin–orbit coupling are our DFT code's without it, plus the changes that VASP finds in r²SCAN, since our DFT code can't add it with our PAW files that hold 4f electrons in the core."], "structure": {"cell": {"a": 5.48, "c": 7.656}, "sites": [["Pr", "1a", 0, 0, 0], ["Pr", "1b", 0, 0, 0.5], ["Pt", "2c", "1/3", "2/3", 0], ["Pt", "6i", 0.5, 0, 0.3002], ["B", "2d", "1/3", "2/3", 0.5]], "relaxed_in": "r²SCAN", "starting_structure": "a calculated one from the Materials Project", "slab": {"atoms": 36, "thickness_A": 12.1, "surface_cell": {"a": 5.48, "b": 9.42, "gamma": 73.1}}}, "values": {"mean_surface_energy_J_per_m2": 1.73, "work_function_eV": [3.45, 4.98], "mean_tensile_surface_stress_averaged_over_directions_N_per_m": 2.3, "outer_atoms_move_out_from_slab_middle_A": [{"Pr": -0.11}, {"Pt": -0.19}]}, "ground_state": {"method": "r²SCAN", "program": "our DFT code", "energy_above_hull_meV_per_atom": 3, "magnetic_order_without_4f_moments": "none"}, "notes_on_the_results": {"notes": ["Another cut of this face gives 1.58 J/m²."]}, "run_times": {"this_property": ["The learned potential PET-OMat, first guess at the structure, which DFT may not use (12 atoms): 9 s on 4 vCPUs (AMD EPYC).", "The learned potential PET-OMat, screening and relaxations of candidate slabs, 3 runs (at most 112 atoms): from 58 s (1 face) to 2.6 min (12 faces) on 16 vCPUs, summing to 4.7 min.", "Our DFT code, r²SCAN relaxation in a fixed cell, 4 runs (cell with vacuum): from 20 s (24 atoms, 49 k-points, 4 steps) to 2.6 min (72 atoms, 14 k-points, 7 steps) on 16 vCPUs (AMD EPYC), summing to 5.1 min.", "Our DFT code, r²SCAN single point, 6 runs: from 17 s (24 atoms, 100 k-points, cell with vacuum) to 1.9 min (36 atoms, 60 k-points, cell with vacuum) on 16 vCPUs (AMD EPYC), summing to 6.7 min.", "Our DFT code, r²SCAN single point, 2 runs (12 atoms): 33 s (900 k-points) and 3.4 min (1,020 k-points) on 4 vCPUs (Intel Xeon).", "Together these used 4.7 vCPU-hours.", "These runs were for 4 cuts of its faces together."]}}